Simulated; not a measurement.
{"formula": "Li2Ta4O11", "space_group": "R-3c", "property": "refractive index and optical absorption", "method": {"name": "r²SCAN by independent particles, moved to HSE06's gap, without excitons, local fields, phonons or spin–orbit coupling", "program": "dft", "known_error": "In our tests on 54 crystals with direct gaps over 1.2 eV, it missed the refractive index measured below the gap by 3% on average, while Abbe numbers were about a quarter too high, and absorption near the edge was often only half the measured."}, "notes": ["The onsets share the error of HSE06's gap. In our tests on 35 oxides of early transition metals to which it gave over 4 eV, HSE06's gap was always wider than the measured one, mostly an edge of absorption, by 1.0 eV on average.", "Coordinates of k are in the reciprocal axes of the conventional cell.", "The remaining notes are on the crystal's structure and ground state.", "In a wide-gap oxide of Ti, V, Nb, Ta, Mo or W, the gap in r²SCAN is typically 0 to 15% below the measured edge of absorption, by our tests.", "With spin–orbit coupling a gap in r²SCAN is usually too narrow, so it needn't be nearer the real one than the gap without."], "values": {"refractive_index_at_long_wavelengths": 2.08, "electronic_permittivity": 4.31, "refractive_index_at_589_nm": 2.13, "refractive_index_at_589_nm_by_polarisation": {"across c": 2.11, "along c": 2.18}, "birefringence_at_long_wavelengths": 0.064, "birefringence_at_589_nm": 0.073, "abbe_number": 29, "onset_of_direct_absorption_at_1_per_μm_eV": 5.22, "onset_above_band_gap_eV": 0.2, "onset_of_direct_absorption_at_10_per_μm_eV": 5.35, "direct_absorption_at_589_nm_per_μm": 0, "efficiency_of_an_ideal_solar_cell_0.5_μm_thick_by_direct_absorption_percent": 0.0}, "structure": {"cell": {"a": 6.219, "c": 36.579}, "sites": [["Li", "12c", 0, 0, 0.1476], ["Ta", "6b", 0, 0, 0], ["Ta", "18e", 0.3586, 0, 0.25], ["O", "12c", 0, 0, 0.0933], ["O", "18e", 0.756, 0, 0.25], ["O", "36f", 0.0575, 0.2872, 0.531]], "relaxed_in": "r²SCAN", "starting_structure": "a calculated one from the Materials Project"}, "ground_state": {"method": "r²SCAN", "program": "dft", "energy_above_hull_meV_per_atom": 31, "magnetic_order": "none"}, "notes_on_the_results": {"notes": ["Every transition is moved up by 1.05 eV, which makes the least direct gap 5.18 eV, as in HSE06. The band gap in HSE06 is 5.02 eV, and without phonons nothing is absorbed between the two.", "The transition across r²SCAN's least direct gap, at the zone-boundary point k = (0, 0.5, 1), is weak: its Kane energy 2|p|²/m is 0.18 eV, as a mean over polarisations (0.13 across c and 0.28 along c). That is summed over the 2 transitions within about 0.03 eV of the lowest. The first transition at that point whose mean Kane energy is 1 eV or more lies 0.63 eV higher.", "Up to 12 eV, the mean ε₂, smoothed, has peaks of 7.8 at 6.2 eV and 3.7 at 9.3 eV.", "Spin–orbit coupling, which is left out, narrows the band gap by 0.13 eV, but hardly changes the least direct one."]}, "run_times": {"this_property": ["HSE06 single point (34 atoms, 16 k-points): 19 s on 16 vCPUs (AMD EPYC).", "r²SCAN single point with independent-particle optics, 2 runs (34 atoms, 49 k-points): 23 s (1 k-point for the optics, 96 empty bands) and 11 min (133 empty bands) on 4 vCPUs (AMD EPYC).", "Together these used 52 vCPU-minutes."]}}